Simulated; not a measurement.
{"formula": "YFe2", "space_group": "Fd-3m", "property": "plasma frequency and Fermi velocity", "method": {"name": "r²SCAN", "program": "The DFT code and BoltzTraP2 26.3.1", "known_error": "In our tests on 28 metals, its plasma frequencies missed the measured ones by 13% in the median and were mostly too high, most of all in the magnets Fe and FeSn, at 1.7 and 2.6 times the measured."}, "notes": ["BoltzTraP2 interpolated the bands from 455 irreducible k-points. The sums over the Fermi surface are at 300 K, without spin–orbit coupling. The plasma frequency is Drude's, unscreened. All electrons are taken to have one mean free path λ, which isn't calculated. Correlations that make electrons heavier are left out.", "These are the figures of the magnetic order that is given, and can change much with that order.", "The remaining notes are on the crystal's structure and ground state.", "r²SCAN puts the magnetic metals Cr, Fe and Co too low in energy beside many of their compounds, so one that has been made can seem unstable, most of all where that element is among its competing phases.", "r²SCAN can give a metal moments that are too large, or that the real one lacks, and can choose the wrong order."], "values": {"plasma_frequency_eV": 3.37, "rms_fermi_velocity_1e5_m_per_s": 2.46, "resistivity_times_mean_free_path_1e-16_ohm_m2": 13.7, "spin_polarisation_of_current_percent": 28}, "structure": {"origin_choice": 2, "cell": {"a": 7.36}, "sites": [["Y", "8a", 0.125, 0.125, 0.125], ["Fe", "16d", 0.5, 0.5, 0.5]], "relaxed_in": "r²SCAN", "starting_structure": "a calculated one from the Materials Project"}, "ground_state": {"method": "r²SCAN", "program": "dft", "energy_above_hull_meV_per_atom": 56, "magnetic_order": "ferrimagnetic"}, "notes_on_the_results": {"notes": ["The mean plasma frequency is 2.69 eV for the majority spin and 2.03 eV for the minority spin, which add in squares. In these sums the two spins have 0.14 and 1.05 states per eV and atom, with root-mean-square velocities of 5.79 and 1.58 × 10⁵ m/s. With one relaxation time, the current's spin polarisation is 28%, in favour of the majority spin."]}, "run_times": {"this_property": ["r²SCAN single point with band energies, 2 runs (6 atoms, 1,024 k-points, spin-polarised): 13 s (bands at 35 k-points) and 15 s (bands at 84 k-points) on 4 vCPUs (AMD EPYC).", "r²SCAN single point with band energies, 5 runs (6 atoms, 1,024 k-points, spin-polarised): from 10 s (bands at 195 k-points) to 15 s (bands at 320 k-points) on 16 vCPUs, summing to 66 s.", "BoltzTraP2, band interpolation and Boltzmann transport, 4 runs (6 atoms, 11 bands): from 12 s (195 irreducible k-points) to 17 s (84 irreducible k-points) on 4 vCPUs (AMD EPYC), summing to 62 s.", "Together these used 24 vCPU-minutes."]}}